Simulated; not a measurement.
{"formula": "LaAu3In7", "space_group": "R-3c", "property": "relaxed structure and formation energy", "method": {"name": "r²SCAN", "program": "our DFT code", "known_error": "On alloys and other crystals with few anions or none in our tests, it missed measured formation enthalpies by 0.05 eV per atom and volumes by 1.5% on average. Its competing phases and elements may have used any of our builds. Put on one zero, their energies agreed within 0.13 meV per atom in nine of ten, but about one magnetic run in fifty ended in another state."}, "notes": ["A learned potential took the relaxation's first steps, and DFT finished it. No distortion of lower symmetry was looked for, except any that an order of spins or orbitals brings, so the crystal may be unstable against one.", "The values with spin–orbit coupling rest on a further run, with no atom moved. All the others leave it out. In our tests on six compounds, our DFT code and VASP differed by 0.01 eV per atom on average in the coupling's effect on the formation energy.", "The hull is built from a list of measured and predicted phases of these elements, in the same method. Most of those were relaxed by a learned potential and then loosely by DFT, which in a few left the potential's cell as it was.", "In our tests the cohesive energies of 22 transition metals missed by 0.4 eV per atom on average, and a compound carries its elements' errors in proportion.", "The states at the Fermi level are averaged over about 0.1 eV.", "A label such as In1 counts that element's sites, in the structure's order.", "The formation energy is relative to double hcp La, fcc Au and tetragonal In.", "Our list of phases has no other structure of this formula, so none was compared."], "structure": {"cell": {"a": 8.868, "c": 22.636}, "sites": [["La", "6b", 0, 0, 0], ["Au", "18e", 0.3181, 0, 0.25], ["In", "6a", 0, 0, 0.25], ["In", "36f", 0.0133, 0.2132, 0.1349]], "relaxed_in": "r²SCAN", "before_relaxation": {"source": "a guess, made by putting other elements into a known structure and scaling its cell", "space_group": "R-3c", "cell": {"a": 8.936, "c": 22.895}, "sites": [["La", "6b", 0, 0, 0], ["Au", "18e", 0.313, 0, 0.25], ["In", "6a", 0, 0, 0.25], ["In", "36f", 0.0129, 0.2071, 0.1346]]}}, "values": {"formation_energy_eV_per_atom": -0.441, "energy_above_hull_meV_per_atom": 12, "cohesive_energy_eV_per_atom": 3.26, "band_gap_eV": 0.0, "states_at_fermi_level_per_eV_per_atom": 0.24, "unenhanced_sommerfeld_coefficient_mJ_per_K2_per_mol_of_atoms": 0.57, "density_g_per_cm3": 9.91, "volume_Å3_per_atom": 23.36, "magnetic_order": "none", "formation_energy_with_spin_orbit_eV_per_atom": -0.457, "band_gap_with_spin_orbit_eV": 0.0, "states_at_fermi_level_with_spin_orbit_per_eV_per_atom": 0.23, "dimensions_of_bonding": 3, "is_polar": false, "nearest_neighbours_Å": {"Au–In": 2.79, "La–In": 3.56}, "neighbours": {"La": "12 In (6 at 3.56 and 6 at 3.65 Å) and 6 Au at 3.57 Å", "Au": "7 In at 2.79 to 2.92 Å and 2 La at 3.57 Å", "In1": "3 Au at 2.82 Å and 6 In at 3.19 Å", "In2": "3 Au (1 at 2.79, 1 at 2.86 and 1 at 2.92 Å), 5 In at 2.98 to 3.21 Å and 2 La at 3.56 and 3.65 Å"}, "lowest_mixture_of_other_formulas": [{"formula": "AuIn2", "space_group": "Fm-3m", "share_of_atoms": 0.455, "formation_energy_eV_per_atom": -0.312, "structure_is_from": "the Materials Project"}, {"formula": "LaAu2In4", "space_group": "Pnma", "share_of_atoms": 0.424, "formation_energy_eV_per_atom": -0.563, "structure_is_from": "the Materials Project"}, {"formula": "LaIn3", "space_group": "P6_3/mmc", "share_of_atoms": 0.121, "formation_energy_eV_per_atom": -0.598, "structure_is_by_analogy": true}], "energy_above_that_mixture_meV_per_atom": 12}, "notes_on_the_results": {"notes": ["No lower state came from starting with parallel spins."]}, "run_times": {"relaxation_and_ground_state": ["The learned potential PET-MAD, first guess at the structure, which DFT may not use (22 atoms): 16 s on 4 vCPUs (Intel Xeon).", "Our DFT code, r²SCAN single point, 2 runs (22 atoms): 36 s (25 k-points, spin-polarised) and 39 s (4×4×4 k-mesh, light settings) on 4 vCPUs (Intel Xeon).", "Our DFT code, r²SCAN single point, 3 runs (22 atoms): from 15 s (4×4×4 k-mesh, spin-polarised, light settings) to 22 s (6×6×6 k-mesh) on 16 vCPUs (Intel Xeon), summing to 55 s.", "Our DFT code, r²SCAN relaxation (22 atoms, 108 k-points, 4 steps): 14 s on 16 vCPUs (Intel Xeon).", "Our DFT code, r²SCAN single point with band energies (22 atoms, 108 k-points, bands at 60 k-points): 47 s on 16 vCPUs (Intel Xeon).", "Our DFT code, r²SCAN single point with density of states (22 atoms, 50 k-points, 400-point k-mesh for the density of states): 19 s on 16 vCPUs (Intel Xeon).", "Our DFT code, r²SCAN+SOC single point with density of states (22 atoms, 50 k-points, 400-point k-mesh for the density of states): 1.7 min on 16 vCPUs (Intel Xeon).", "Together these used 70 vCPU-minutes."]}}